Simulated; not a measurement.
{"formula": "CrCl2", "space_group": "Pnnm", "property": "relaxed structure and ground state", "method": {"name": "vdW-DF3-opt2", "program": "VASP 6.6.1", "in_general": "The crystal is relaxed with density functional theory in VASP, a plane-wave PAW code, using vdW-DF3-opt2, a nonlocal van der Waals functional, with spin. DFT starts from a learned potential's guess (PET-MAD or PET-OMat) where that lies near the starting structure, and from the starting structure too where the guess goes far. A few collinear magnetic orders are tried wherever a moment survives, and the relaxation keeps the starting symmetry unless such an order lowers it. All this is at 0 K, for perfectly ordered crystals, without zero-point energy, spin–orbit coupling or a Hubbard U. VASP gives the energies, forces and stresses, and our own optimiser moves the atoms and the cell, with the stress corrected for the finite cutoff.", "caveats": ["This functional's exchange is a GGA's, which makes a magnetic insulator's gap far too narrow, or closes it. In our test rev-vdW-DF2 gave NiCl₂ 1.0 eV, where HSE06 gave 4.2."]}, "notes": ["This functional's exchange is a GGA's, which makes a magnetic insulator's gap far too narrow, or closes it. In our test rev-vdW-DF2 gave NiCl₂ 1.0 eV, where HSE06 gave 4.2."], "caution": "Some of these results are doubtful; see the notes after them.", "values": {"volume_Å3_per_atom": 21.55, "density_g_per_cm3": 3.16, "formation_energy_eV_per_atom": -1.093, "band_gap_eV": 0.77, "least_direct_gap_eV": 0.8, "magnetic_order": "antiferromagnetic", "net_spin_moment_μB_per_formula_unit": 0.0, "largest_atomic_spin_moment_μB": 3.29}, "structure": {"cell": {"a": 5.829, "b": 6.518, "c": 3.403}, "sites": [["Cr", "2a", 0, 0, 0], ["Cl", "4g", 0.2667, 0.3572, 0]], "relaxed_in": "vdW-DF3-opt2", "starting_structure": "a measured one from the Crystallography Open Database", "before_relaxation": {"space_group": "Pnnm", "cell": {"a": 5.957, "b": 6.621, "c": 3.48}, "sites": [["Cr", "2a", 0, 0, 0], ["Cl", "4g", 0.27, 0.359, 0]]}}, "measured": ["Measured at an unlisted temperature: a = 5.957 Å, b = 6.621 Å and c = 3.480 Å (Tracy et al., Acta Crystallographica 14, 927, 1961; COD 2310476). The relaxed volume is 5.8% smaller. In the measured cell, the relaxed fractional coordinates put every atom within 0.03 Å of its measured place."], "notes_on_the_results": {"notes": ["Relaxed CrCl₂: space group Pnnm, 6 atoms in the primitive cell, 21.55 Å³ per atom, 3.16 g/cm³", "Neighbours: Cr has 6 Cl (4 at 2.37 and 2 at 2.80 Å) [CrCl₆ octahedron, uneven bonds]. Cl has 3 Cr (2 at 2.37 and 1 at 2.80 Å, the nearest two 92° apart). The shortest Cr–Cr distance is 3.40 Å.", "Formation energy: −1.093 eV per atom, from antiferromagnetic bcc Cr (space group Im-3m) and Cl₂ molecules.", "Magnetism: antiferromagnetic, with no net moment. Spins are opposed in all of the Cr–Cr pairs at 3.40 Å and in half at 4.69 Å. The spins form (001) layers 1.7 Å apart, two up and two down. The moments within atomic spheres, whose radii are about 0.4 of each atom's shortest bond and so grow with it, are Cr ±3.29 μB.", "This is the lowest state found from 14 collinear starts. On the structure relaxed from parallel spins, rougher runs with fewer k-points give the states these energies in meV per Cr, by the share of Cr–Cr pairs that are opposed: all at 3.50 Å, half at 4.68 Å, all at 5.83 Å and all at 6.42 Å, −19.1; this order (all at 3.50 Å, half at 4.68 Å, none at 5.83 Å and none at 6.42 Å), −17.5; all at 3.50 Å, half at 4.68 Å, half at 5.83 Å and half at 6.42 Å, −16.2; all at 3.50 Å, half at 4.68 Å, none at 5.83 Å and half at 6.42 Å, −15.9; parallel, 0. With each relaxed and with the full k-points, this state lies 30 meV per Cr below parallel spins. The order that is lowest in the list ends 0.5 meV per Cr above this one. The list leaves out further states, from −15.5 up.", "This order shifts atoms by up to 0.05 Å, which is averaged out in the structure above.", "Band gap (vdW-DF3-opt2): 0.77 eV, indirect. The least direct gap is 0.80 eV. That is in the zone of the magnetic cell, which is twice as large as the crystal's primitive cell and folds its bands."]}, "run_times": {"this_calculation": ["VASP, vdW-DF3-opt2 single point, 23 runs (spin-polarised): from 26 s (6 atoms, 72 k-points, light settings) to 4.3 min (12 atoms, 96 k-points) on 16 vCPUs, summing to 28 min.", "VASP, vdW-DF3-opt2 single point, 6 runs (24 atoms, spin-polarised): from 91 s (24 k-points, light settings) to 4.9 min (48 k-points) on 32 vCPUs, summing to 16 min.", "The learned potential PET-OMat, finite-difference Hessian to precondition DFT's relaxation, 6 runs: from 10 s (12 atoms) to 15 s (24 atoms) on 4 vCPUs (AMD EPYC), summing to 75 s.", "VASP, vdW-DF3-opt2 relaxation, 5 runs (spin-polarised): from 2.2 min (6 atoms, 72 k-points, 3 steps) to 11 min (12 atoms, 48 k-points, 4 steps) on 16 vCPUs (AMD EPYC), summing to 29 min.", "VASP, vdW-DF3-opt2 relaxation (24 atoms, 24 k-points, spin-polarised, 5 steps): 13 min on 32 vCPUs (Intel Xeon).", "VASP, vdW-DF3-opt2 single point with band energies (12 atoms, 96 k-points, bands at 145 k-points, spin-polarised): 9.0 min on 16 vCPUs (AMD EPYC).", "Together these used 33 vCPU-hours."]}}